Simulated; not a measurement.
{"formula": "Mg4Pd2In", "space_group": "P6_3/mmc", "property": "electric field gradients and quadrupole couplings", "method": {"name": "r²SCAN", "program": "dft", "known_error": "In our tests on 74 crystals, 83 quadrupole couplings of various elements lay typically 10% from the measured ones, and within 25% four times in five, though small ones can be far off."}, "notes": ["The gradients are for atoms at rest. Vzz is the tensor's principal value of largest size. A coupling is the size of eQVzz/h, for the isotope's tabulated quadrupole moment Q (Stone, IAEA, INDC(NDS)-0833, 2021). A site's number counts its element's sites in the structure's order.", "Spin–orbit coupling is left out, which can move the gradients at and beside In. In our tests it moved some heavy elements' by next to nothing, and Bi's in Bi₂Se₃ by over half."], "caution": "Some of these results are doubtful; see the notes after them.", "values": {"sites": {"Mg1": {"Vzz_1e21_V_per_m2": 1.95, "asymmetry": 0.0, "isotope": "25Mg", "quadrupole_coupling_size_MHz": 9.41, "highest_NQR_line_MHz": 2.82}, "Mg2": {"Vzz_1e21_V_per_m2": -0.82, "asymmetry": 0.0, "isotope": "25Mg", "quadrupole_coupling_size_MHz": 3.94, "highest_NQR_line_MHz": 1.18}, "Mg3": {"Vzz_1e21_V_per_m2": -0.33, "asymmetry": 0.0, "isotope": "25Mg", "quadrupole_coupling_size_MHz": 1.61, "highest_NQR_line_MHz": 0.482}, "Pd": {"Vzz_1e21_V_per_m2": null}, "In": {"Vzz_1e21_V_per_m2": 14.4, "asymmetry": 0.0, "Vzz_axis": "along c", "isotope": "115In", "quadrupole_coupling_size_MHz": 268, "highest_NQR_line_MHz": 44.7}}}, "structure": {"cell": {"a": 4.66, "c": 14.041}, "sites": [["Mg", "2a", 0, 0, 0], ["Mg", "2c", "1/3", "2/3", 0.25], ["Mg", "4f", "1/3", "2/3", 0.628], ["Pd", "4f", "1/3", "2/3", 0.0581], ["In", "2b", 0, 0, 0.25]], "relaxed_in": "r²SCAN", "starting_structure": "a calculated one from the Alexandria database"}, "ground_state": {"method": "r²SCAN", "program": "dft", "energy_above_hull_meV_per_atom": 93, "magnetic_order": "none"}, "notes_on_the_results": {"notes": ["In 10²¹ V/m², Vzz comes out as +0.38 (asymmetry 0.00) at Pd. That isn't given as a value, since it changes much with the k-points.", "By Löwdin's projections, In's p orbital along the axis of Vzz holds 1.05 electrons, and the two across it 1.23 each on average. These counts move charge from anions to cations, so they compare only between sites with like neighbours, and to about 0.03 electron. In our tests an imbalance of under 0.2 electron followed the gradient poorly.", "At Mg1, Mg2 and Mg3, a coarser mesh of k-points may change the gradient by up to a quarter, or by 0.04 × 10²¹ V/m² where it is small."]}, "run_times": {"this_property": ["r²SCAN single point with electric field gradients (14 atoms, 980 k-points): 7 s on 16 vCPUs (AMD EPYC).", "r²SCAN single point with electric field gradients (14 atoms, 484 k-points): 34 s on 4 vCPUs (Intel Xeon).", "r²SCAN single point (14 atoms, 484 k-points): 56 s on 4 vCPUs (Intel Xeon).", "Together these used 7.9 vCPU-minutes."]}}